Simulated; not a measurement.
{"formula": "CaY2S3", "space_group": "P-3m1", "property": "optical response and colour of a metal", "method": {"name": "r²SCAN", "program": "dft", "known_error": "In our tests on 21 metals, its reflectance near 633 nm missed the measured one by 4 percentage points in the median, but by 19 to 28 in copper, TiN and AuAl₂, and in an earlier test by 38 in VN."}, "notes": ["The spectrum is that of independent particles, without local fields or spin–orbit coupling. The free electrons' damping isn't calculated, but taken as 0.1 eV. The transitions between bands are smeared by 0.1 eV, and their lifetimes, which would smooth peaks and dips, are left out.", "A reflectance is a flat surface's at normal incidence, and the colour is that of its mirror reflection in daylight. They and ε are means over polarisations. The film is free-standing and has that mean ε, and the sunlight is AM1.5G. The sphere is far smaller than the wavelength, and a value for a range is a mean over photon energy. The dip is the lowest clear local minimum from 390 to 750 nm, and its place is only rough.", "The lowest plasmon is taken as the first energy at which ε₁ rises through zero with an ε₂ under 2, or under 5 if that zero is sharp. The strongest peak of energy loss can lie far higher."], "values": {"unscreened_plasma_energy_of_free_electrons_eV": 3.51, "least_unscreened_plasma_energy_over_polarisations_eV": 1.77, "polarisation_of_plasmon_and_onset": "across c", "lowest_plasmon_eV": 2.57, "interband_onset_eV": null, "width_of_clear_window_above_plasmon_eV": 1.23, "reflectance_percent": {"450 nm": 17, "550 nm": 60, "633 nm": 72, "650 nm": 73}, "permittivity_at_633_nm": {"ε1": -5.8, "ε2": 3.8}, "dip_in_reflectance": {"wavelength_nm": 400, "reflectance_percent": 5}, "interband_ε2": {"0.5 eV": 21, "0.75 eV": 4.9, "1 eV": 4.7, "1.25 eV": 33, "1.5 eV": 12, "2 eV": 3.4, "3 eV": 0.68, "5 eV": 4.2}, "plasmonic_quality_−ε1/ε2_at_633_nm": 1.5, "colour_CIELAB": {"L*": 81, "a*": -1, "b*": 51, "C*": 51}, "sunlight_absorbed_by_an_opaque_piece_percent": 39, "daylight_through_a_10_nm_film_percent": 74, "width_of_hyperbolic_range_eV": 0.68, "absorption_of_a_small_sphere_in_water_um2_per_um3": {"400 to 700 nm": 46, "700 to 1350 nm": 7.8}, "mean_interband_ε2_from_800_to_2500_nm": 13}, "structure": {"cell": {"a": 3.943, "c": 9.658}, "sites": [["Ca", "1a", 0, 0, 0], ["Y", "2d", "1/3", "2/3", 0.3449], ["S", "1b", 0, 0, 0.5], ["S", "2d", "1/3", "2/3", 0.8287]], "relaxed_in": "r²SCAN", "starting_structure": "a calculated one from the Open Quantum Materials Database"}, "ground_state": {"method": "r²SCAN", "program": "dft", "energy_above_hull_meV_per_atom": 0, "magnetic_order": "none"}, "notes_on_the_results": {"notes": ["The free electrons' plasma energy is 3.51 eV (4.1 across c and 1.8 along c). The plasmon is given for light polarised across c, where the crystal conducts best. With the transitions between bands, the lowest plasmon lies at 2.57 eV, where that polarisation's ε₁ rises through zero and ε₂, with the free electrons' part, is 0.85. By axis, the lowest plasmons are: 2.57 eV across c and 2.98 eV (a zero at 0.41 eV is too damped) along c.", "Up to 8 eV, the mean ε₂ of the transitions between bands has a local peak of 32 at 1.3 eV. For light polarised across c, the ε₂ of the transitions between bands is already over 1 at 0.3 eV, the lowest energy that is looked at, so no onset is given. But it falls under 1 higher up. Counting only energies below 5 eV, it stays there longest from 2.25 eV, and that stretch ends at 3.80 eV. It stays under 1 from the plasmon up to 3.80 eV, which is a clear window of 1.23 eV.", "At 633 nm, depending on the polarisation, it reflects 74% across c and 68% along c, a contrast of 6 points.", "Between 0.5 and 5 eV, a small sphere of it in water absorbs with its most prominent peak at 2.07 eV, where its cross-section for each volume is 104 μm² per μm³ and ε is −3.2 + 1.5i for the polarisation that absorbs most. The sphere's plasmon needs ε₁ near −3.5 and a small ε₂.", "From 0.48 eV to 1.16 eV the crystal is hyperbolic: ε₁ is negative for one polarisation and positive for another, and in both larger in size than ε₂. The loss matters least at 0.88 eV, where ε is −30 + 6.5i across c and 29 + 1.8i along c. Its lower end is set by the positive ε₁, and just beyond it ε is 5.0 + 5.8i along c. Its upper end is set by the positive ε₁, and just beyond it ε is 54 + 54i along c."]}, "run_times": {"this_property": ["r²SCAN single point with independent-particle optics (6 atoms, 605 k-points, 53 empty bands): 18 min on 4 vCPUs (AMD EPYC)."]}}